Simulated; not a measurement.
{"title": "Selective deposition: Ru(tmm)(CO)₃ [tricarbonyl(trimethylenemethane)ruthenium] on a layer of the inhibitor BuCCH [1-hexyne] on bare Cu(111)", "layer": {"each_molecule_binds_by": "BuCCH → C₆H₉* + ½ H₂", "molecules_in_the_full_cell": 9, "molecules_per_nm2": 6.1, "note": "The layer is taken as given here, whether or not it would form and last at a process's temperature."}, "notation": "A star marks what is bound to the surface, and an inhibitor's group is written as its formula in square brackets.", "series": [{"series": "Selective deposition: Ru(tmm)(CO)₃ [tricarbonyl(trimethylenemethane)ruthenium] on a layer of BuCCH [1-hexyne] on each surface", "what_changes": "the surface"}, {"series": "Selective deposition: each precursor on a layer of BuCCH [1-hexyne] on bare Cu(111)", "what_changes": "the precursor"}, {"series": "Selective deposition: Ru(tmm)(CO)₃ [tricarbonyl(trimethylenemethane)ruthenium] on a layer of each inhibitor on bare Cu(111)", "what_changes": "the inhibitor"}], "method": {"slab": "The slab was cut from the bulk crystal, with 4 atomic layers. The lowest 2 are held at the bulk's places. Its pattern was then repeated in a wider cell. Learned potentials proposed the layer's packing. For this record DFT relaxed all but the 54 held atoms of the slab's 243 (Cu₁₀₈C₅₄H₈₁), in a periodic cell of 13.08 by 13.08 Å at 120° (1.48 nm²) that is 32.5 Å high. Those atoms and that height are the full layer's.", "dft": "Plane-wave PAW DFT, with a cutoff of 540 eV (around which the plane waves fade out), a 2×2 mesh of k-points shifted from Γ by 0.5 and 0.5 of a step, Gaussian smearing of 0.2 eV and a dipole correction. Each gas is one molecule in a box, at the same cutoff. Structures were converged on r²SCAN+rVV10's own forces, to 0.05 eV/Å, or at worst 0.1, unless a doubt says otherwise, by our optimiser, in which a learned potential only chooses the next point. Each energy is then a single point with a search for lower electronic states, magnetic ones included. The values in optB88-vdW and rev-vdW-DF2 are such single points on r²SCAN+rVV10's structures, and not those methods' own minima or saddles.", "search": "The structures were proposed by the potential PET-MAD (PET-MAD-S 1.6, learned from r²SCAN without spin), with D3(BJ) added. For binding, the whole precursor was dropped on the layer from up to 40 starts, and the lowest were briefly annealed with the layer. A reaction's own start counts as bound too, unless the potential's way in to it has a hump that would hinder it. A lower start behind such a hump is noted, or listed as a reaction if it binds by over 1.8 eV. Each search's energies count from the lowest, in DFT, of a few forms of the layer alone, among them any lower one that it had itself made. These reactions were searched, unless a note says otherwise: up to three sorts with the face itself, at the roomiest places that the layer leaves, and the likeliest of a few sorts of attack on the inhibitor. For each, the precursor was lowered into the layer from up to 40 starts, held with its bonds half made, and annealed. The lowest structures were climbed to saddles, or scanned along those bonds. Where the top was low, the precursor was also drawn back out by stages, to look for a higher point on its way in. DFT then converged the best path's top and its products, but didn't follow the path between them. A saddle has a negative curvature in DFT along the reacting bonds, and may have soft unstable motions besides. Where none was reached, the top is a structure that springs held, without the springs' energy, which can lie above or below the true saddle. Where the way in has a top too, the values are for the one whose free energy at 500 K is estimated to be higher, and each rate takes whichever is higher by its own method and temperature. A second learned potential also annealed some of the best structures, and its structure is used where DFT found that clearly lower. A lower pose or path, or another reaction altogether, may exist.", "states": "All of these are r²SCAN+rVV10's, unless a key names another method. An atom's number is its place in the cell, and a bonded neighbour is any atom within about 1.3 times the sum of the covalent radii, which at a saddle can be a mere contact. Energies count from the surface before the step, with any arriving gas far away. The dipole is the whole cell's, and is positive where its positive end is on top. The room above a site is the mean distance to the inhibitors' nearest heavy atom from points 1.5, 3 and 4.5 Å above it, each counted up to 6 Å. Positions are those of the precursor and the atoms that hold it, with the vacuum along +z.", "rates": "Rates are by transition-state theory, from each named method's energies on r²SCAN+rVV10's structures, with a value for each temperature. The spread is the range of the methods' logarithms. rev-vdW-DF2 and optB88-vdW are close kin, so their agreement shows little. Gases are ideal, with their translation, rigid rotation, symmetry number and spin. Estimated vibrations come from a rule of ours, which turns a gas's rigid motions into soft vibrations and is fitted to calculated ones, so their prefactors are only typical ones. On 919 calculated states, most of them outside that fit, it misses the free energy's thermal part by 12% on average (about 13-fold in a rate at 280 °C), and by far more with bulky ligands, so it's shifted to match a like calculated state where there is one. For a bulky precursor that is bonded or reacting on an insulator's layer, that shift instead comes from fits of ours to how tightly its structure is held, made on about 4,000 calculated states. With each face left out in turn, they miss those states' thermal part by 5% on average (about threefold in a rate at 250 °C). They're less sure in the most crowded states, and at a top that is no saddle. On a conductor's layer the same fits are used, and are less sure, since they were made on insulators. They're corrected there by half of their mean miss on the clean face, for that precursor or else for others. Every site is taken to cover 0.2 nm², to match the calculated one, to ignore its neighbours and to trap each molecule that strikes it while it's empty. Desorption follows from that by detailed balance. “At once” marks a constant over kT/h, about 10¹³ s⁻¹, where this theory fails and no spread is given. A reaction's rate is how fast an unreacted site is converted for good, if that were its only reaction. A product can fall back until its by-product leaves, or until a further step uses it up, which is assumed to take a second. Only the time that a site spends unreacted is counted, so a rate can exceed that step's. The rate includes the wait for a molecule, so it can't exceed the collisions, and methods that all reach that limit may still differ on the barrier. Tunnelling, other conformers and a weakly bound molecule's free gliding are left out, so the spread isn't the whole error. These are single steps on an ideal face, and not rates of growth. An unbonded top on the way in has a loose molecule's estimate, plus 0.14 eV at 500 K, which is the mean excess of six such tops' own vibrations on oxides."}, "known_errors": ["This method's transition states missed our check against measurements: r²SCAN+rVV10 put 18 of 19, mostly of small molecules on silicon and metals, lower against the gas than experiments do, and was off by 0.38 eV on average (76% of their mean size, or 3.7 decades in a rate at 250 °C), and rev-vdW-DF2 by 0.30 eV (59%). A second check judged r²SCAN+rVV10's mean errors by pass marks that we fixed beforehand. Its measurements are mostly of small molecules, and its desorptions mostly of weakly bound ones, near 200 K. The 55 free-energy barriers to desorption from metals were 22% off, mostly too high, which passes, but is no better than guessing one value for all (rev-vdW-DF2 was 30% off, mostly too low, and misses). Without Au and Ag r²SCAN+rVV10's error is 32%, which would miss. The 31 on bare oxides and graphite were 18% off, which passes (rev-vdW-DF2 was 29% off, and misses). The 20 prefactors of desorption were 1.5 decades off, mostly too high, which only just passes, but is no better than guessing one value for all. The 16 free-energy barriers to a first reaction on metals were 26% off, mostly too low, which misses (rev-vdW-DF2 was 26% off, mostly too low, and misses). The 14 free-energy barriers to a layer's decomposition on metals were 51% off, mostly too high, which misses, and is no better than guessing one value for all (rev-vdW-DF2 was 50% off, and misses). The worst was four times too high, in a perfect layer that left its fragments no free site, and 3 more layers gave no value. The 10 chances that a precursor reacts at a collision were 4.2 decades off, too high in 8, which misses, and is no better than guessing one value for all (rev-vdW-DF2 was 4.0 decades off, too high in 8, and misses). About half of those references are our estimates from the dose that saturates a face, whereas the calculation is for its best site. The 12 chances that H₂ or CH₄ reacts at a collision with a metal were 1.6 decades off, too high in 12, which passes (rev-vdW-DF2 was 1.0 decades off, too high in 10, and passes). The 43 full layers' densities were 27% off, which misses. On metals the outcome was right for 42 of 43 molecules that react on heating, and 18 of 27 that leave whole, which misses. Another 5 of its slowest cases hadn't ended. No rate was checked for a precursor of Mo, Ru or Hf, on a native oxide, or for any precursor on a layer.", "The layer is one packing in a small periodic cell, on an ideal slab, and a missing molecule repeats in every cell. A real layer has a range of gaps, and boundaries and dirt, and can spread aside to make room. A co-reactant can also change it, as by hydrolysing a silane's remaining ligands. So these numbers don't say whether a real film grows. No barrier in a layer has been checked against a measurement.", "Forty cases on layers were searched again, from another seed and with twice the effort. In r²SCAN+rVV10, 76 bound states moved by 0.06 eV on average (5% of the binding), and three were lower by 0.2 to 0.9 eV. 126 reactions' tops moved by 0.15 eV (13% of their mean distance from the gas's level): 12 were lower by 0.2 to 1.3 eV, and 14 higher by 0.2 to 1.0. So the fastest rate at 250 °C moved over a hundredfold on 17 of 75 faces. Both searches share their potentials and their rules for sites, and can miss the same path.", "Outside the rates, energies are electronic ones, extrapolated to no smearing, with no zero-point, thermal or entropy terms and no spin–orbit coupling. They hold for this slab and coverage, and the slab's size wasn't varied for this case.", "These are calculated steps on ideal slabs, and no forecast of whether or where a film grows, even where the methods agree. A rule that we built on such steps called 22 of 50 published cases of selective deposition rightly (44%), where always saying “no selectivity” gets 25."], "on_the_full_layer": {"the_layer_alone": {"room_above_the_roomiest_site_Å": 1.5, "work_function_eV": 2.5, "dipole_e_Å": 2.0}, "binding": {"value": {"quantity": "adsorption energy of the whole precursor, which is negative where it binds", "eV": {"r²SCAN+rVV10": -0.31, "optB88-vdW": -0.38, "rev-vdW-DF2": -0.24}, "agreement": "The slab's 3 methods with dispersion agree on the sign, and span 0.14 eV, or 45% of r²SCAN+rVV10's value."}, "held_by": "no bond or hydrogen bond, going by distances", "shortest_distances_Å": {"its O to an inhibitor's H": 2.71}, "height_of_its_Ru_above_the_undisturbed_layer's_highest_heavy_atom_Å": 4.0, "bader_charge_of_the_bound_molecule_e": -0.01}, "reactions": [{"sort": "scission of its Ru–CO bond", "equation": "Ru(tmm)(CO)₃ → Ru(tmm)(CO)₂* + CO*"}, {"sort": "scission of its Ru–tmm bond", "equation": "Ru(tmm)(CO)₃ → Ru(CO)₃* + tmm*"}], "not_searched": ["No attack on the inhibitor was searched, since none of the usual sorts suits it and this precursor.", "The clean face's reaction Ru(tmm)(CO)₃ → C₇H₅O₃Ru* + H*, by C–H scission wasn't searched here."], "rates": {"celsius": [150, 250, 350], "gas_pressure_Pa": 10, "log10_collisions_with_a_site_per_second": [4.2, 4.2, 4.1], "the_whole_molecule": {"vibrations": "estimated", "entropy_of_adsorption_J_per_mol_K_at_250_C_and_1_bar": -184, "desorption": {"log10_rate_constant_per_second": {"r²SCAN+rVV10": ["at once", "at once", "at once"], "rev-vdW-DF2": ["at once", "at once", "at once"], "optB88-vdW": ["at once", "at once", "at once"]}}, "log10_share_of_sites_taken_if_it_did_not_react": {"r²SCAN+rVV10": [-10.9, -11.5, -11.8], "rev-vdW-DF2": [-11.8, -12.2, -12.4], "optB88-vdW": [-10.1, -10.8, -11.2], "spread": [1.7, 1.4, 1.2]}}, "reactions": [{"equation": "Ru(tmm)(CO)₃ → Ru(tmm)(CO)₂* + CO*"}, {"equation": "Ru(tmm)(CO)₃ → Ru(CO)₃* + tmm*"}]}}, "on_the_layer_with_one_molecule_missing": {"the_layer_alone": {"room_above_the_roomiest_site_Å": 3.1, "work_function_eV": 2.61, "dipole_e_Å": 1.92}, "binding": {"value": {"quantity": "adsorption energy of the whole precursor, which is negative where it binds", "eV": {"r²SCAN+rVV10": -0.49, "optB88-vdW": -0.65, "rev-vdW-DF2": -0.41}, "agreement": "The slab's 3 methods with dispersion agree on the sign, and span 0.24 eV, or 49% of r²SCAN+rVV10's value."}, "held_by": "no bond or hydrogen bond, going by distances", "shortest_distances_Å": {"its O to an inhibitor's H": 2.42}, "height_of_its_Ru_above_the_undisturbed_layer's_highest_heavy_atom_Å": 1.9, "bader_charge_of_the_bound_molecule_e": -0.01}, "reactions": [{"sort": "scission of its Ru–CO bond", "equation": "Ru(tmm)(CO)₃ → Ru(tmm)(CO)₂* + CO*"}, {"sort": "scission of its Ru–tmm bond", "equation": "Ru(tmm)(CO)₃ → Ru(CO)₃* + tmm*", "outcome": "Its products didn't keep their bonds as DFT relaxed them."}], "not_searched": ["No attack on the inhibitor was searched, since none of the usual sorts suits it and this precursor.", "The clean face's reaction Ru(tmm)(CO)₃ → C₇H₅O₃Ru* + H*, by C–H scission wasn't searched here."], "rates": {"celsius": [150, 250, 350], "gas_pressure_Pa": 10, "log10_collisions_with_a_site_per_second": [4.2, 4.2, 4.1], "the_whole_molecule": {"vibrations": "estimated", "entropy_of_adsorption_J_per_mol_K_at_250_C_and_1_bar": -184, "desorption": {"log10_rate_constant_per_second": {"r²SCAN+rVV10": ["at once", "at once", "at once"], "rev-vdW-DF2": ["at once", "at once", "at once"], "optB88-vdW": [11.1, 12.4, "at once"]}}, "log10_share_of_sites_taken_if_it_did_not_react": {"r²SCAN+rVV10": [-8.9, -9.8, -10.4], "rev-vdW-DF2": [-9.8, -10.6, -11.0], "optB88-vdW": [-6.9, -8.2, -9.1], "spread": [2.9, 2.4, 1.9]}}, "reactions": [{"equation": "Ru(tmm)(CO)₃ → Ru(tmm)(CO)₂* + CO*"}]}}, "run_times": ["annealing of the layer with the learned potential PET-MAD and D3(BJ), 2 runs (228 to 243 atoms): 704 to 2,536 s each on 16 vCPUs (AMD EPYC).", "search for the precursor's poses on the layer with the learned potential PET-MAD and D3(BJ), 2 runs (245 to 260 atoms): 1,526 to 2,132 s each on 16 vCPUs (AMD EPYC, Intel Xeon).", "search for the precursor's reaction in the layer with the learned potential PET-MAD and D3(BJ), 4 runs (245 to 260 atoms): 5,189 to 9,860 s each on 16 vCPUs (AMD EPYC, Intel Xeon).", "r²SCAN+rVV10 relaxation of a molecule in the DFT code, with the learned potential PET-MAD choosing the steps (17 atoms): 42 s on 8 vCPUs (AMD EPYC).", "r²SCAN+rVV10 single point of a molecule in the DFT code, with a search for lower electronic states (17 atoms): 45 s on 8 vCPUs (AMD EPYC).", "r²SCAN+rVV10 relaxation, with the learned potential PET-MAD choosing the steps, 11 runs (228 to 260 atoms): 96 to 3,614 s each on 16 vCPUs (AMD EPYC, Intel Xeon).", "anneals by molecular dynamics, and relaxations with a learned potential, and not DFT, 4 runs (245 to 260 atoms): 195 to 253 s each on one shared H100.", "a run of the DFT code that needed more memory, 18 runs (245 to 260 atoms): 951 to 6,816 s each on 16 vCPUs (AMD EPYC, Intel Xeon).", "r²SCAN+rVV10 single point, with a search for lower electronic states, 6 runs (245 to 260 atoms): 863 to 2,597 s each on 32 vCPUs (AMD EPYC, Intel Xeon).", "r²SCAN+rVV10 single point, with a search for lower electronic states, 3 runs (228 to 245 atoms): 1,722 to 2,688 s each on 16 vCPUs (AMD EPYC, Intel Xeon).", "r²SCAN+rVV10 held relaxation, with the learned potential PET-MAD choosing the steps, 3 runs (245 to 260 atoms): 760 to 2,108 s each on 16 vCPUs (Intel Xeon).", "rev-vdW-DF2 single point, with a search for lower electronic states, 2 runs (228 to 243 atoms): 2,356 to 2,920 s each on 16 vCPUs (Intel Xeon).", "optB88-vdW single point, with a search for lower electronic states, 2 runs (228 to 243 atoms): 1,533 to 2,728 s each on 16 vCPUs (Intel Xeon).", "rev-vdW-DF2 single point of a molecule in the DFT code, with a search for lower electronic states (17 atoms): 36 s on 8 vCPUs (AMD EPYC).", "optB88-vdW single point of a molecule in the DFT code, with a search for lower electronic states (17 atoms): 38 s on 8 vCPUs (AMD EPYC).", "rev-vdW-DF2 single point, with a search for lower electronic states, 7 runs (245 to 260 atoms): 590 to 1,764 s each on 32 vCPUs (AMD EPYC, Intel Xeon).", "optB88-vdW single point, with a search for lower electronic states, 7 runs (245 to 260 atoms): 533 to 3,538 s each on 32 vCPUs (AMD EPYC, Intel Xeon).", "r²SCAN+rVV10 search for a saddle in the DFT code, with the learned potential PET-MAD choosing the steps (245 atoms): 2,399 s on 16 vCPUs (Intel Xeon)."]}